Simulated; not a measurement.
{"series": "The ions of V(NtBu)X3, in the gas", "what_changes": "the ligand X", "about": "These values are gathered from the members' own records, and the series may have further members that aren't given here. A pair of members is compared in the methods that have both. The methods disagree on it if two put it in opposite orders, each by more than any stated margin, and it's otherwise too close to tell if one is within that margin. Signs are counted likewise. A percentage is null where the mean size is within the margin. Agreement between methods doesn't show that they're right.", "quantities": [{"quantity": "the vertical ionisation energy, in eV", "methods_and_checks": ["Single points in PySCF, in a triple-zeta basis with diffuse functions (quadruple zeta for CCSD(T)), on ωB97X-D3(BJ) structures, with a shared spin–orbit shift and, unless the value is vertical, zero-point energy. A member may never have been made. The check that follows covers only the members that are marked as within it. On 24 measured vertical ionisation energies of transition metals' compounds (d⁰ and d¹⁰ halides and oxides, metallocenes and two carbonyls), ωB97M-V is off by a mean of 0.22 eV (2.3%), which passes the limit of 5% that was set beforehand, as do its trends."], "members": [{"member": "V(NtBu)H3 (X = H)", "note": "ωB97M-V is 0.41 eV from CCSD(T) for this value, so the main value is unsure. The double hybrid lies 0.67 eV outside the other functionals' range for this value. Either side may be wrong, as where one determinant describes a species badly.", "ωB97M-V": 9.98, "PBE0-D3(BJ)": 9.83, "r²SCAN-D4": 9.77, "B2GP-PLYP-D3(BJ)": 10.65, "CCSD(T)": 10.39}, {"member": "V(NtBu)F3 (X = F)", "note": "The double hybrid lies 1.40 eV outside the other functionals' range for this value. Either side may be wrong, as where one determinant describes a species badly. In the reference determinant of B2GP-PLYP-D3(BJ), V(NtBu)F3⁺ at the neutral's structure is a mixture of spins (⟨S²⟩ is 1.23, against 0.75 for a pure doublet), which makes B2GP-PLYP-D3(BJ) less sure.", "ωB97M-V": 10.63, "PBE0-D3(BJ)": 10.41, "r²SCAN-D4": 10.12, "B2GP-PLYP-D3(BJ)": 12.03}, {"member": "V(NtBu)Cl3 (X = Cl)", "note": "The double hybrid lies 1.03 eV outside the other functionals' range for this value. Either side may be wrong, as where one determinant describes a species badly. In the reference determinant of B2GP-PLYP-D3(BJ), V(NtBu)Cl3⁺ at the neutral's structure is a mixture of spins (⟨S²⟩ is 1.23, against 0.75 for a pure doublet), which makes B2GP-PLYP-D3(BJ) less sure.", "ωB97M-V": 10.22, "PBE0-D3(BJ)": 9.88, "r²SCAN-D4": 9.6, "B2GP-PLYP-D3(BJ)": 11.25}, {"member": "V(NtBu)Br3 (X = Br)", "note": "The double hybrid lies 1.23 eV outside the other functionals' range for this value. Either side may be wrong, as where one determinant describes a species badly. In the reference determinant of B2GP-PLYP-D3(BJ), V(NtBu)Br3⁺ at the neutral's structure is a mixture of spins (⟨S²⟩ is 1.37, against 0.75 for a pure doublet), which makes B2GP-PLYP-D3(BJ) less sure.", "ωB97M-V": 9.81, "PBE0-D3(BJ)": 9.42, "r²SCAN-D4": 9.18, "B2GP-PLYP-D3(BJ)": 11.04}, {"member": "V(NtBu)I3 (X = I)", "note": "The spin–orbit shift, which is only rough for a transition metal's ions, is 0.30 eV for this value. In the reference determinant of B2GP-PLYP-D3(BJ), V(NtBu)I3⁺ at the neutral's structure is a mixture of spins (⟨S²⟩ is 0.93, against 0.75 for a pure doublet), which makes B2GP-PLYP-D3(BJ) less sure. Its own record has more doubts.", "ωB97M-V": 8.81, "PBE0-D3(BJ)": 8.5, "r²SCAN-D4": 8.31, "B2GP-PLYP-D3(BJ)": 8.67}], "agreement": {"margin": 0.05, "all methods": {"on_each_member's_sign": {"agree": 5, "disagree": 0}, "on_each_pair's_order": {"agree": 8, "disagree": 2}}, "PBE0-D3(BJ) against ωB97M-V": {"on_each_member's_sign": {"agree": 5, "disagree": 0}, "on_each_pair's_order": {"agree": 9, "disagree": 0, "too_close_to_tell": 1}, "mean_difference": -0.282, "mean_absolute_difference_as_percent_of_the_mean_size": 2.9, "mean_absolute_difference_in_changes_between_members_as_percent_of_their_mean_size": 14.8}, "r²SCAN-D4 against ωB97M-V": {"on_each_member's_sign": {"agree": 5, "disagree": 0}, "on_each_pair's_order": {"agree": 9, "disagree": 1}, "mean_difference": -0.494, "mean_absolute_difference_as_percent_of_the_mean_size": 5.0, "mean_absolute_difference_in_changes_between_members_as_percent_of_their_mean_size": 23.7}, "B2GP-PLYP-D3(BJ) against ωB97M-V": {"on_each_member's_sign": {"agree": 5, "disagree": 0}, "on_each_pair's_order": {"agree": 9, "disagree": 1}, "mean_difference": 0.838, "mean_absolute_difference_as_percent_of_the_mean_size": 9.0, "mean_absolute_difference_in_changes_between_members_as_percent_of_their_mean_size": 89.9}}}, {"quantity": "the adiabatic ionisation energy, in eV", "methods_and_checks": ["Single points in PySCF, in a triple-zeta basis with diffuse functions (quadruple zeta for CCSD(T)), on ωB97X-D3(BJ) structures, with a shared spin–orbit shift and, unless the value is vertical, zero-point energy. A member may never have been made. Each ion has the lowest form that any start reached. Other isomers weren't searched for, and may lie lower. The check that follows covers only the members that are marked as within it. On 23 measured adiabatic ionisation energies of transition metals' compounds (small oxides, carbonyls, Cp compounds and three monofluorides), ωB97M-V is off by a mean of 0.22 eV (2.9%), which passes the limit of 5% that was set beforehand, as do its trends."], "members": [{"member": "V(NtBu)H3 (X = H)", "note": "V(NtBu)H3⁺ has 1 stretched or broken V–H bond (2.63 Å), 1 new V–C contact at a bonding distance (2.41 Å), 1 new N–H contact at a bonding distance (1.01 Å) and 1 new H–H contact at a bonding distance (0.79 Å). So this value isn't comparable with an intact ion's. ωB97M-V is 0.82 eV from CCSD(T) for this value, so the main value is unsure. CCSD(T) is unsure, since its triples move it by 1.06 eV for this value. Its own record has more doubts.", "ωB97M-V": 6.17, "PBE0-D3(BJ)": 6.13, "r²SCAN-D4": 6.77, "B2GP-PLYP-D3(BJ)": 7.29, "CCSD(T)": 7.0}, {"member": "V(NtBu)F3 (X = F)", "note": "In ωB97M-V the form found of V(NtBu)F3⁺ lies 0.59 eV above VF3 and NtBu⁺ (rearranged), so it's at best metastable, and a loose complex of those would be lower. The double hybrid lies 1.37 eV outside the other functionals' range for this value. Either side may be wrong, as where one determinant describes a species badly. In ωB97M-V, V(NtBu)F3⁺ is a mixture of spins (⟨S²⟩ is 1.25, against 0.75 for a pure doublet), and no energy is corrected for that.", "ωB97M-V": 9.95, "PBE0-D3(BJ)": 9.77, "r²SCAN-D4": 9.55, "B2GP-PLYP-D3(BJ)": 11.32}, {"member": "V(NtBu)Cl3 (X = Cl)", "note": "In ωB97M-V the form found of V(NtBu)Cl3⁺ lies 0.26 eV above VCl3 and NtBu⁺ (rearranged), so it's at best metastable, and a loose complex of those would be lower.", "ωB97M-V": 9.71, "PBE0-D3(BJ)": 9.42, "r²SCAN-D4": 9.16, "B2GP-PLYP-D3(BJ)": 9.88}, {"member": "V(NtBu)Br3 (X = Br)", "ωB97M-V": 9.51, "PBE0-D3(BJ)": 9.16, "r²SCAN-D4": 8.91, "B2GP-PLYP-D3(BJ)": 9.58}, {"member": "V(NtBu)I3 (X = I)", "note": "The methods disagree on the form of V(NtBu)I3⁺: another is lower in PBE0-D3(BJ) and r²SCAN-D4, by up to 0.30 eV. In r²SCAN-D4 the adiabatic ionisation energy is above the vertical one, by up to 0.21 eV in electronic energy, which a method's own lowest structures and states couldn't give. These are single points on ωB97X-D3(BJ)'s, so at least one of the two values is poor there.", "ωB97M-V": 8.8, "PBE0-D3(BJ)": 8.68, "r²SCAN-D4": 8.7, "B2GP-PLYP-D3(BJ)": 8.8}], "agreement": {"margin": 0.05, "all methods": {"on_each_member's_sign": {"agree": 5, "disagree": 0}, "on_each_pair's_order": {"agree": 10, "disagree": 0}}, "PBE0-D3(BJ) against ωB97M-V": {"on_each_member's_sign": {"agree": 5, "disagree": 0}, "on_each_pair's_order": {"agree": 10, "disagree": 0}, "mean_difference": -0.196, "mean_absolute_difference_as_percent_of_the_mean_size": 2.2, "mean_absolute_difference_in_changes_between_members_as_percent_of_their_mean_size": 9.3}, "r²SCAN-D4 against ωB97M-V": {"on_each_member's_sign": {"agree": 5, "disagree": 0}, "on_each_pair's_order": {"agree": 10, "disagree": 0}, "mean_difference": -0.21, "mean_absolute_difference_as_percent_of_the_mean_size": 5.1, "mean_absolute_difference_in_changes_between_members_as_percent_of_their_mean_size": 33.6}, "B2GP-PLYP-D3(BJ) against ωB97M-V": {"on_each_member's_sign": {"agree": 5, "disagree": 0}, "on_each_pair's_order": {"agree": 10, "disagree": 0}, "mean_difference": 0.546, "mean_absolute_difference_as_percent_of_the_mean_size": 6.2, "mean_absolute_difference_in_changes_between_members_as_percent_of_their_mean_size": 44.7}}}, {"quantity": "the adiabatic electron affinity, in eV", "methods_and_checks": ["Single points in PySCF, in a triple-zeta basis with diffuse functions (quadruple zeta for CCSD(T)), on ωB97X-D3(BJ) structures, with a shared spin–orbit shift and, unless the value is vertical, zero-point energy. A member may never have been made. Each ion has the lowest form that any start reached. Other isomers weren't searched for, and may lie lower. The check that follows covers only the members that are marked as within it. On 36 measured adiabatic electron affinities of transition metals' compounds (mostly oxides and carbonyls, with only two halides), ωB97M-V is off by a mean of 0.20 eV (9.8%), which passes the limit of 12% that was set beforehand, as do its trends."], "members": [{"member": "V(NtBu)H3 (X = H)", "ωB97M-V": 1.84, "PBE0-D3(BJ)": 1.73, "r²SCAN-D4": 1.51, "B2GP-PLYP-D3(BJ)": 1.03, "CCSD(T)": 1.53}, {"member": "V(NtBu)F3 (X = F)", "ωB97M-V": 2.21, "PBE0-D3(BJ)": 1.98, "r²SCAN-D4": 1.58, "B2GP-PLYP-D3(BJ)": 1.26}, {"member": "V(NtBu)Cl3 (X = Cl)", "note": "The double hybrid lies 0.92 eV outside the other functionals' range for this value. Either side may be wrong, as where one determinant describes a species badly. In the reference determinant of B2GP-PLYP-D3(BJ), V(NtBu)Cl3⁻ is a mixture of spins (⟨S²⟩ is 1.12, against 0.75 for a pure doublet), which makes B2GP-PLYP-D3(BJ) less sure.", "ωB97M-V": 3.06, "PBE0-D3(BJ)": 2.79, "r²SCAN-D4": 2.43, "B2GP-PLYP-D3(BJ)": 1.51}, {"member": "V(NtBu)Br3 (X = Br)", "note": "The double hybrid lies 1.06 eV outside the other functionals' range for this value. Either side may be wrong, as where one determinant describes a species badly. In the reference determinant of B2GP-PLYP-D3(BJ), V(NtBu)Br3⁻ is a mixture of spins (⟨S²⟩ is 1.15, against 0.75 for a pure doublet), which makes B2GP-PLYP-D3(BJ) less sure.", "ωB97M-V": 3.23, "PBE0-D3(BJ)": 2.93, "r²SCAN-D4": 2.57, "B2GP-PLYP-D3(BJ)": 1.51}, {"member": "V(NtBu)I3 (X = I)", "note": "ωB97M-V lies 0.33 eV outside the other functionals' range for this value, so the main value is unsure. In smaller compounds of transition metals where it did so, CCSD(T) usually lay towards the others. The double hybrid lies 1.26 eV outside the other functionals' range for this value. Either side may be wrong, as where one determinant describes a species badly. Its own record has more doubts.", "ωB97M-V": 3.46, "PBE0-D3(BJ)": 3.13, "r²SCAN-D4": 2.77, "B2GP-PLYP-D3(BJ)": 1.52}], "agreement": {"margin": 0.05, "all methods": {"on_each_member's_sign": {"agree": 5, "disagree": 0}, "on_each_pair's_order": {"agree": 7, "disagree": 0, "too_close_to_tell": 3}}, "PBE0-D3(BJ) against ωB97M-V": {"on_each_member's_sign": {"agree": 5, "disagree": 0}, "on_each_pair's_order": {"agree": 10, "disagree": 0}, "mean_difference": -0.248, "mean_absolute_difference_as_percent_of_the_mean_size": 9.0, "mean_absolute_difference_in_changes_between_members_as_percent_of_their_mean_size": 12.0}, "r²SCAN-D4 against ωB97M-V": {"on_each_member's_sign": {"agree": 5, "disagree": 0}, "on_each_pair's_order": {"agree": 10, "disagree": 0}, "mean_difference": -0.588, "mean_absolute_difference_as_percent_of_the_mean_size": 21.3, "mean_absolute_difference_in_changes_between_members_as_percent_of_their_mean_size": 17.6}, "B2GP-PLYP-D3(BJ) against ωB97M-V": {"on_each_member's_sign": {"agree": 5, "disagree": 0}, "on_each_pair's_order": {"agree": 7, "disagree": 0, "too_close_to_tell": 3}, "mean_difference": -1.39, "mean_absolute_difference_as_percent_of_the_mean_size": 50.5, "mean_absolute_difference_in_changes_between_members_as_percent_of_their_mean_size": 71.1}}}, {"quantity": "the peak of the total cross section for ionisation by electrons, in Å²", "methods_and_checks": ["The binary-encounter-Bethe (BEB) model, on PySCF's Hartree–Fock orbitals with its threshold moved to DFT's ionisation energy, or on G₀W₀'s levels from ωB97X-D3(BJ). Both have core potentials beyond Ne. On 1 measured peak cross section of a transition metal's compound, BEB on Hartree–Fock's levels is off by 0.30 Å² (2.0%), but that is too few to judge."], "members": [{"member": "V(NtBu)H3 (X = H)", "BEB on Hartree–Fock's levels": 16.9, "BEB on G₀W₀'s levels": 18.8}, {"member": "V(NtBu)F3 (X = F)", "BEB on Hartree–Fock's levels": 16.6, "BEB on G₀W₀'s levels": 19.3}, {"member": "V(NtBu)Cl3 (X = Cl)", "BEB on Hartree–Fock's levels": 23.4, "BEB on G₀W₀'s levels": 26.7}, {"member": "V(NtBu)Br3 (X = Br)", "BEB on Hartree–Fock's levels": 25.9, "BEB on G₀W₀'s levels": 29.5}, {"member": "V(NtBu)I3 (X = I)", "BEB on Hartree–Fock's levels": 29.5, "BEB on G₀W₀'s levels": 33.5}], "agreement": {"BEB on G₀W₀'s levels against BEB on Hartree–Fock's levels": {"on_each_member's_sign": {"agree": 5, "disagree": 0}, "on_each_pair's_order": {"agree": 9, "disagree": 1}, "mean_difference": 3.1, "mean_absolute_difference_as_percent_of_the_mean_size": 13.8, "mean_absolute_difference_in_changes_between_members_as_percent_of_their_mean_size": 14.7}}}, {"quantity": "the mean static electronic polarisability, in Å³", "methods_and_checks": ["ωB97M-V without its VV10 term, in PySCF, with all electrons in x2c-TZVPPall and diffuse functions. The polarisability is the electronic part alone, from the dipole in small static fields. The check that follows covers only the members that are marked as within it. On 16 measured polarisabilities (of hydrides, halides, three metallocenes and OsO4), ωB97M-V is off by a mean of 0.31 Å³ (3.6%), which passes the limit of 6% that was set beforehand, as do its trends."], "members": [{"member": "V(NtBu)H3 (X = H)", "ωB97M-V": 15.3}, {"member": "V(NtBu)F3 (X = F)", "ωB97M-V": 13.8}, {"member": "V(NtBu)Cl3 (X = Cl)", "ωB97M-V": 20.7}, {"member": "V(NtBu)Br3 (X = Br)", "ωB97M-V": 24.3}, {"member": "V(NtBu)I3 (X = I)", "ωB97M-V": 30.8}]}]}